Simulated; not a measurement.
{"formula": "Y4C5", "space_group": "Pbam", "property": "phonon-limited electrical resistivity", "method": {"name": "An attempt at harmonic phonons and their coupling to the electrons by linear response in r²SCAN, without spin–orbit coupling", "program": "dft", "known_error": "In our tests, several metals that have been made had an imaginary phonon in PBEsol, and of the 48 that didn't, three had one in r²SCAN."}, "structure": {"cell": {"a": 6.592, "b": 11.963, "c": 3.673}, "sites": [["Y", "4g", 0.1067, 0.1957, 0], ["Y", "4h", 0.2434, 0.9574, 0.5], ["C", "2a", 0, 0, 0], ["C", "4h", 0.0992, 0.656, 0.5], ["C", "4h", 0.1387, 0.7645, 0.5]], "relaxed_in": "r²SCAN", "starting_structure": "a calculated one from the Materials Project"}, "values": {"resistivity_300K_microohm_cm": null}, "ground_state": {"method": "r²SCAN", "program": "dft", "energy_above_hull_meV_per_atom": 0, "magnetic_order": "none"}, "notes_on_the_results": {"notes": ["No value is given. In r²SCAN it has an imaginary harmonic phonon, of 16.0i meV at Γ. The crystal may distort, or be held by its atoms' own motion, or the functional may be wrong. In that phonon, C has 98% of the atoms' mean square displacement. That displacement is 96% along a. Of the mean square motion between C and its nearest neighbours (Y and C), 4% is along the bonds and the rest across them. The run stops at the first phonon past about 2.5i meV, so any that it hadn't reached may be more strongly imaginary."]}, "run_times": {"this_property": ["r²SCAN single point, 2 runs (18 atoms): 7 s (36 k-points) and 19 s (300 k-points) on 4 vCPUs.", "r²SCAN relaxation (18 atoms, 120 k-points, 2 steps): 13 s on 4 vCPUs (Intel Xeon 6975P-C).", "r²SCAN DFPT electron–phonon coupling with its ground state, Boltzmann resistivity and Eliashberg equations, stopped early after an imaginary phonon (18 atoms, 162 k-points, 6-point q-mesh): 6.3 min on 60 vCPUs (AMD EPYC).", "Together these used 6.3 vCPU-hours."]}}